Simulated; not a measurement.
{"what": "Modifying a surface, as before an etch: OH replaced by F, on a rearranged form of hydroxylated tetragonal SrTiO₃(001), SrO-ended, with OH that bridge two Sr and lattice OH", "coverage": "4 exchanges in the cell, which is 3.3 per nm², or 1 for each (1×1) cell of the unreconstructed face (a tetragonal cell, with twice the cubic one's area)", "series": "The coverage changes, through 1, 2, 4, 6 and 8 in the cell.", "method": "Plane-wave PAW DFT in our DFT code, with a smooth cutoff centred on 570 eV, a Γ-centred 2×2 mesh, a dipole correction, and Gaussian smearing of 0.02 eV, extrapolated to zero. Slabs and gases were relaxed in r²SCAN+rVV10. RPBE, rev-vdW-DF2 and HSE06 are single points on the r²SCAN+rVV10 structures and lattice, and of those only rev-vdW-DF2 has dispersion. The cell keeps the untreated lattice, so a modified layer can be strained. Energies have no zero-point, thermal or spin–orbit terms, and none is a barrier. Each slab's energy had a search for lower electronic states, spin-polarised ones included (a lighter one in HSE06). Each gas is the lowest of a few shapes, in each functional's own lowest spin, which needn't be the measured ground state.", "starting_surface": "Sr₂₄Ti₁₆H₁₆O₆₄, over 121.1 Å². The slab was cut from the bulk crystal, with 5 planes, of which the lowest 2 are held. Water was split on it, at places that were sought with the learned potential PET-MAD and ranked in r²SCAN+rVV10. Its back has the same ending, which is held too. This slab is the plain cut of the crystal's low-temperature form, and leaves out any reconstruction of the real face. Its octahedra have turned to tilt mainly about an axis in the plane, unlike the bare slab's. Its indices are the cubic cell's. All that, and any count in its name, describes the surface as it was first made. A further search with nothing added, on learned potentials and then in DFT, found a rearranged form, which is the start here. Its energy against the first, in eV a cell, is -0.54 in r²SCAN+rVV10, -0.67 in RPBE and -0.52 in rev-vdW-DF2. Back bonds broken: none. New ones: none. A real surface needn't have this form.", "search": "Basin hopping with short anneals, on the learned potentials PET-MAD-XS and PET-MAD-S (1.6), which have no spin, tried 6,681 structures, with the added atoms on the surface, in its bonds and beneath it. The lowest from a search that began on the surface as it was first made was a start and a candidate too. The lowest structures with other added elements were also tried here, first on a learned potential. The surface's own atoms could move, but none was added or lost beyond the exchange, which fixes only the net composition. A structure didn't count if a molecule had come off (but for a hydride that hydrogen bonds hold), if two like added atoms had bonded, if one lay among the held atoms, or if it stood over 6 Å above the starting top. DFT calculated 18 of them and relaxed 13, with PET-MAD-S choosing the optimiser's steps. The lowest in this cell needn't be the real surface's form, nor one that it can reach.", "known_errors": "This surface's values haven't been checked against measurements. On elemental metals, r²SCAN+rVV10 overbound 14 measured adatoms by a mean 12% of their bonds (0.41 eV), and RPBE erred by 5%. Against nine measured enthalpies of reactions among main-group gases, the bare electronic energies were off by a mean 2% (0.16 eV) in r²SCAN+rVV10, 8% in RPBE, 5% in rev-vdW-DF2 and 2% in HSE06. Against four of tungsten's fluorides, which also lack spin–orbit coupling, r²SCAN+rVV10 overbound by a mean 7% (0.9 eV). Removal energies haven't been checked against measurements, and aren't etch rates. They can jump by several eV between coverages, with how well the hole heals. Of about 1,600 whose remaining atoms another calculation also reached, a fifth were over 10% lower with the rest in its lowest known form. RPBE's removal energies can be far below the others'. In one test each on Si, TiN and HfO₂, relaxing the slabs in RPBE at its own volume raised them by 1, 5 and 19% (up to 0.65 eV), which closed under a fifth of that difference. A second search, twice as hard and from another seed, ended over 0.05 eV a cell above or below the first in 3 of 78 plain overlayers, and in 33 of 76 rebuilt layers. Those 33 differed by a median 3% of the mean reaction energy (0.04 eV), and four by over 10%. On the same structures and one k-point, VASP differed from our DFT code by a mean 0.7% in both 173 reaction energies (0.01 eV) and 100 removal energies (0.03 eV).", "lowest_structure_in_r²SCAN+rVV10": "The added atoms lie on the surface, and break none of its back bonds.", "reaction_energies_eV (negative is downhill)": [{"reaction": "OH(surface) + HF(g) → F(surface) + H₂O(g)", "mean_from_the_starting_surface": {"r²SCAN+rVV10": -0.78, "RPBE": -0.8, "rev-vdW-DF2": -0.73, "HSE06": -0.79}, "methods_on_its_sign": "they agree", "mean_from_2_to_4_in_the_cell": {"r²SCAN+rVV10": -0.77, "RPBE": -0.79, "rev-vdW-DF2": -0.72, "HSE06": -0.78}}, {"reaction": "OH(surface) + 1/2 F₂(g) → F(surface) + 1/2 O₂(g) + 1/2 H₂(g)", "mean_from_the_starting_surface": {"r²SCAN+rVV10": -1.11, "RPBE": -1.14, "rev-vdW-DF2": -1.02, "HSE06": -1.08}, "methods_on_its_sign": "they agree"}], "taking_off_an_atom": {"about": "The energy to take one atom of the surface into the gas, alone or with ligands from within 5 Å. PET-MAD-S ranked up to 12 unlike atoms that have enough within that reach, mostly with only their own and the nearest others, and DFT relaxed what the easiest of those left behind. That had no further search, so each value is an upper bound on its reaction's energy in this cell. A lone atom was taken from a modified site. Bonds and moves are net changes, since a like atom can drop into the hole. Only these products were tried.", "from_this_surface": [{"leaves_as": "SrF₂(g)", "its_unpaired_electrons_in_r²SCAN+rVV10": 0, "energy_eV": {"r²SCAN+rVV10": 4.79, "RPBE": 2.96, "rev-vdW-DF2": 4.3, "HSE06": 3.99}, "methods_on_the_sign": "they agree", "bonds_cut": {"Sr–O": 5, "Sr–F": 3}, "net_bonds_gained_by_the_rest": {"Sr–O": 1}, "its_ligands": "It had 1 of its 2 ligands, and took 1 from other atoms.", "atoms_tried": 1, "largest_move_of_the_rest_Å": 1.05}]}, "the_modified_layer": {"about": "All in r²SCAN+rVV10, as means over each group. For the surface's own atoms, two numbers are the values before and after the modification. Bonds are judged by distance. A back bond joins two of the starting surface's atoms, other than H and terminal groups, and counts as broken once it's 25% longer or another atom has gone into it. ICOHP (more negative for a stronger covalent bond, and not a bond energy) and the bond order ICOBI come from our DFT code's own, still provisional projection, and compare only between bonds of the same elements. Bader's charges are left out where their basins are in doubt. Löwdin's depend on the projection, and show only trends. An H on an anion can lie near enough to Sr to count as bonded to it, here and in the removals, which is only a contact.", "added_atoms": [{"atoms": "4 F, bonded to 2 Sr", "height_over_those_Å": 1.48, "Bader_charge_e": -0.84, "Löwdin_charge_e": -0.75, "F–Sr": {"length_Å": 2.433, "ICOHP_eV": -0.97, "ICOBI": 0.11}}], "lowest_and_highest_added_atom_over_the_starting_top_Å": [-1.1, -1.09], "mean_distance_to_the_nearest_like_added_atom_Å": {"F": 5.13}, "the_surface's_atoms": [{"atoms": "8 Sr, bonded to 1 F of the added atoms", "rise_Å": 0.01, "Bader_charge_e": [1.63, 1.64], "change_of_Löwdin_charge_e": 0.02, "back_bonds_an_atom": {"before": 6.0, "kept": 5.0, "lost_in_the_exchange": 1.0}, "kept_back_bonds": {"to": "O", "length_Å": [2.613, 2.617], "ICOHP_eV": [-0.72, -0.71], "ICOBI": [0.092, 0.09]}}], "broken_back_bonds_in_the_cell": 0}, "levels_eV": {"about": "The edges are the highest filled and lowest empty levels on the mesh, from the vacuum over the top face. The whole slab's are often states of its untreated back, so the upper half's take only levels with a third or more of their weight above about the starting slab's middle, and can jump by 1 eV or more as a level crosses that share. They are a thin slab's, which may be surface states, and aren't the bulk's ionisation energy or electron affinity.", "edges": {"r²SCAN+rVV10": {"before": {"whole_slab": [-4.96, -2.39], "upper_half": [-4.97, -2.39]}, "after": {"whole_slab": [-6.11, -3.54], "upper_half": [-6.11, -3.54]}}, "HSE06": {"before": {"whole_slab": [-5.65, -1.96], "upper_half": [-5.66, -1.96]}, "after": {"whole_slab": [-6.82, -3.13], "upper_half": [-6.82, -3.13]}}}, "rise_of_the_vacuum_level_over_the_held_atoms'_potential": {"r²SCAN+rVV10": 1.16, "RPBE": 1.11, "rev-vdW-DF2": 1.15, "HSE06": 1.18}}, "other_structures": {"others_that_r²SCAN+rVV10_relaxed_to_within_0.01_to_0.2_eV_a_cell": 1, "some_with_other_sites_or_bonds (which needn't be the next lowest)": [{"r²SCAN+rVV10_energy_above_this_one_eV_a_cell": 0.3, "added_atoms": "4 F bonded to 2 Sr. Broken bonds of the surface's own: 2. New ones: 2."}]}, "structure": {"about": "Relaxed in r²SCAN+rVV10, in Cartesian Å, and without its 92 deepest atoms.", "cell": [[11.005, 0.0, 0.0], [0.0, 11.005, 0.0], [0.0, 0.0, 32.0]], "added": ["F 1.19 9.83 13.80", "F 6.69 4.32 13.80", "F 7.06 9.44 13.80", "F 1.56 3.94 13.80"], "others": ["H 2.57 2.93 13.13", "H 8.07 8.43 13.13", "H 0.18 10.83 13.13", "H 5.68 5.33 13.13", "O 3.08 2.43 12.45", "O 8.58 7.93 12.45", "O 10.67 0.33 12.45", "O 5.17 5.83 12.45", "Sr 0.08 8.24 12.32", "Sr 5.59 2.73 12.32", "Sr 8.17 0.02 12.32", "Sr 2.67 5.52 12.32", "Sr 8.28 5.42 12.32", "Sr 2.77 10.93 12.32", "Sr 5.48 8.34 12.32", "Sr 10.98 2.83 12.32", "O 2.92 8.08 12.28", "O 8.42 2.58 12.28", "O 5.33 0.18 12.28", "O 10.84 5.68 12.28"]}, "beyond_DFT": {"method": "The RPA is exact exchange and the random-phase approximation's correlation on PBEsol's orbitals, in our DFT code, as single points without spin on the r²SCAN+rVV10 structures, and rSE adds renormalised single excitations. The slabs have one shifted k-point, or 2×2 where that needed a large correction, and 10 Å or more of vacuum, and the response a cutoff of 200 eV, with our DFT code's own corrections for the mesh and that cutoff. A 2×2 mesh moved three such energies by at most 2%, and six with large corrections by 1 to 22% (about 0.02 eV at most). 400 eV moved three on Si(100) by about 1%. These values haven't been checked against measurements.", "k_mesh": "1×1", "reaction": "OH(surface) + HF(g) → F(surface) + H₂O(g)", "mean_from_the_starting_surface_eV": {"RPA": -0.75, "RPA+rSE": -0.8}, "doubts": ["rSE may overbind on a metal with an empty d shell: against 13 measured adsorptions on TiO₂ it did so by a mean 29% (0.23 eV), where the plain RPA erred by 8%."]}, "run_times": ["r²SCAN+rVV10 relaxation of the starting surface in our DFT code, with other functionals' single points, 2 runs (120 atoms): 995 to 2,414 s each on 16 vCPUs (Intel Xeon).", "r²SCAN+rVV10 relaxations of a gas in our DFT code, with other functionals' single points, 6 runs (2 to 3 atoms): 29 to 1,851 s each on 8 vCPUs (AMD EPYC, Intel Xeon).", "relaxations with the treatment undone, on the learned potential PET-MAD-S (1.6): 135 s on 16 vCPUs (AMD EPYC).", "HSE06 single points in our DFT code, from r²SCAN+rVV10's states, 2 runs (116 to 120 atoms): 66 to 112 s each on one H100.", "basin hopping on the learned potentials PET-MAD-XS and PET-MAD-S (1.6), 3 runs (116 atoms): 1,086 to 1,403 s each on 16 vCPUs (Intel Xeon).", "r²SCAN+rVV10 relaxations of a coverage's candidates in our DFT code, with other functionals' single points (116 atoms): 7,872 s on 16 vCPUs (Intel Xeon).", "relaxations with a learned potential, and not DFT, 2 runs (116 atoms): 2 s each on one shared H100.", "r²SCAN+rVV10 relaxations of the surfaces that products leave behind, in our DFT code, with other functionals' single points (113 atoms): 650 s on 16 vCPUs (AMD EPYC).", "the RPA on PBEsol's orbitals, in our DFT code, 3 runs (3 to 120 atoms): 14 to 73 s each on one H100.", "the RPA on PBEsol's orbitals, in our DFT code (2 atoms): 10 s on one H200."]}